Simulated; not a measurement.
{"material": "amorphous SiO₂/largely crystalline HfO₂ with an oxide layer of 50% Ge and 50% Sr", "family": "dipole layers between amorphous silica and largely crystalline hafnia", "design": {"dopant": "Ge", "codopant": "Sr", "share": 50}, "added_cations_1e14_per_cm2": {"Ge": 3.63, "Sr": 3.63}, "method": "Learned potentials made this structure. NEP89 quenched the two films, and PET-MAD relaxed them, and then, with every mass set to 25 u, melted the middle of the stack at 5000 K, held it at 3200 K for 4.5 ps, cooled it to 1400 K in 9 ps and then to 100 K, and relaxed it. r²SCAN at 500 eV (PAW, Γ point, dipole correction) then relaxed it for up to 12 steps, towards 0.12 eV/Å. Atoms tagged 0 stayed where the potentials put them, and those tagged 2 moved as one body. The undoped stacks' and crystalline oxides' values were calculated beforehand in the DFT code, with the same PAW files. A threshold shift is the vacuum step of a blank, which is the same stack with a layer of HfO₂, less this stack's.", "check_against_measurements": "This method missed its check: for six elements, differences between mean shifts were 0.32 V off, where 0.25 was allowed and predicting no change gives 0.44. That supports a large change's direction, and not its size. The other quantities are unchecked. No measured shift was compared for Ge. Measured with Sr alone, in other stacks: the most negative of five caps of unknown dose (Kirsch et al., Applied Physics Letters, 2008), whose shifts were 0.25 to 0.6 V in size (Sivasubramani et al., VLSI Symposium 2007).", "limits": "There is no silicon channel, gate metal or fixed charge, and the layer was put at the interface by hand. The potentials have no explicit long-range electrostatics. PET-MAD's energies favour large dipoles more than r²SCAN's do, so it probably exaggerates differences between layers. The slab's free faces can set its gap. The melt's height is fixed by an assumed volume for each oxide, which the added thickness mostly repeats.", "note": "This is one small glass. Its step scatters from glass to glass by 0.6 to 1.2 V, depending on the layer, so only the mean of many is a prediction. A state's shares are as the DFT code divides it among the atoms, and another division would give other shares.", "zero_of_the_shifts": "The blank only adds HfO₂ to HfO₂, which should shift nothing, yet its vacuum step lies 0.26 ± 0.05 V from that of the stack with no layer, for an unknown cause. So the zero of these shifts is unsure by about that much, and those from the blank were mostly more negative than the measured ones.", "threshold_shift_of_all_cells_V": {"mean": -0.64, "standard_error": 0.074, "cells": 128, "mean_from_the_stack_with_no_layer": -0.375}, "r2SCAN": {"vacuum_step_hafnia_less_silica_eV": -1.044, "slab_gap_eV": 3.64, "highest_filled_state_shares": {"O": 0.95, "Si": 0.02, "Hf": 0.0, "Sr": 0.03, "Ge": 0.0}, "lowest_empty_state_shares": {"O": 0.58, "Si": 0.04, "Hf": 0.06, "Sr": 0.02, "Ge": 0.3}, "threshold_shift_V": 0.078, "largest_force_left_eV_per_angstrom": 0.367, "dopants": {"Ge": {"effective_coordination_number": 4.19, "oxygen_bond_angstrom": 1.778, "share_of_its_oxygens_on_Si": 0.33, "share_of_its_oxygens_on_Hf": 0.6}, "Sr": {"effective_coordination_number": 5.01, "oxygen_bond_angstrom": 2.551, "share_of_its_oxygens_on_Si": 0.81, "share_of_its_oxygens_on_Hf": 0.29}}, "Si_O_Si_bridges": 40, "oxygens_on_one_Si": 16, "O_O_bonds": 0}, "HSE06_on_that_structure": {"vacuum_step_hafnia_less_silica_eV": -1.126, "slab_gap_eV": 4.817}, "structure_from_the_learned_potentials": {"cell_angstrom": [10.5, 10.5, 29.0], "elements": "O Si Si Si O O O Si O O O O O O O Si O O Si Si O O Si O O Si O O Si O Si O Si O Si O O O Si O O O O O Si Si O O O Si O O O O Si O O Si O O O O O Si O Si O Si Si Si O O O O Hf O O O Hf Hf O Hf O Hf Hf O O Hf O O O O Hf O O O O Hf Hf O O O Hf O O Hf O O O O Hf O Hf Hf O O Hf Hf Hf O O O O O O O O O Hf O O Hf Hf Hf Hf O O O O Hf O O O O O O Sr O O Sr O O O Ge O Ge O Sr Ge O Sr O O Ge", "tags": "00010101100101010011101101110001011110000001000010010101011110101100010112121211111222221212111212222222112122211212121121221211112122121122211111111111111111111111", "positions_angstrom": [[7.743, 0.365, 5.572], [9.655, 6.299, 8.191], [7.18, 1.645, 6.447], [0.404, 6.606, 10.844], [1.966, 5.513, 5.774], [2.664, 3.966, 9.706], [10.245, 7.582, 7.406], [2.766, 9.971, 10.258], [3.79, 0.617, 10.669], [6.762, 8.245, 5.378], [7.498, 1.3, 8.025], [1.253, 10.378, 10.812], [8.402, 5.485, 7.54], [7.089, 0.981, 12.128], [0.429, 5.288, 8.113], [10.245, 8.922, 13.048], [3.124, 0.401, 6.799], [3.268, 7.054, 7.536], [5.045, 6.216, 13.156], [1.679, 3.813, 11.026], [9.364, 0.913, 10.352], [9.973, 4.476, 5.821], [3.389, 7.08, 10.726], [7.198, 9.241, 15.283], [5.882, 6.712, 7.365], [0.171, 3.186, 15.037], [3.496, 8.675, 11.005], [7.287, 9.944, 10.102], [1.796, 0.036, 7.668], [5.55, 1.588, 6.248], [4.544, 6.226, 8.123], [4.196, 6.256, 14.601], [3.195, 3.532, 8.215], [9.65, 6.713, 9.789], [1.876, 0.532, 14.281], [1.006, 9.864, 13.481], [10.362, 4.407, 14.046], [1.057, 1.199, 8.563], [6.973, 10.341, 8.574], [4.412, 6.795, 5.238], [4.245, 4.676, 7.741], [9.366, 8.758, 5.386], [4.045, 2.17, 8.324], [0.63, 5.072, 11.319], [7.913, 9.271, 5.967], [8.308, 4.665, 6.143], [7.144, 5.593, 5.339], [2.264, 9.379, 8.714], [2.586, 3.696, 12.323], [2.872, 6.86, 5.959], [5.365, 10.351, 8.216], [4.53, 6.546, 9.702], [7.734, 9.245, 7.616], [1.86, 6.941, 10.21], [6.051, 6.814, 5.753], [0.736, 2.541, 10.782], [7.751, 3.126, 6.117], [8.199, 0.217, 11.278], [0.192, 7.56, 12.192], [5.944, 7.503, 12.978], [1.072, 3.779, 16.26], [1.903, 3.441, 7.203], [6.383, 3.993, 16.392], [0.908, 4.65, 6.68], [0.931, 1.846, 14.466], [6.021, 8.493, 16.088], [0.64, 10.018, 6.697], [0.274, 8.526, 6.206], [4.538, 0.976, 7.366], [0.455, 1.118, 10.109], [1.712, 7.989, 5.568], [9.05, 9.66, 12.247], [5.774, 2.358, 18.221], [2.062, 5.681, 21.94], [4.478, 2.147, 19.723], [10.035, 2.186, 21.734], [4.62, 8.982, 15.389], [2.062, 9.182, 21.943], [1.84, 3.853, 18.137], [4.377, 5.565, 19.659], [3.263, 2.098, 17.811], [7.154, 3.931, 18.495], [3.468, 5.131, 17.718], [3.528, 9.18, 23.341], [6.192, 0.437, 22.239], [7.308, 2.188, 21.941], [4.78, 5.686, 21.757], [6.192, 7.435, 22.239], [8.423, 5.56, 18.081], [4.823, 0.434, 23.713], [2.455, 7.51, 16.72], [7.638, 3.937, 23.758], [4.783, 9.311, 19.576], [5.868, 3.962, 20.142], [8.416, 2.374, 17.871], [7.305, 9.187, 21.944], [5.836, 0.396, 20.098], [3.528, 2.18, 23.341], [8.785, 2.185, 23.322], [10.077, 7.436, 23.688], [7.637, 0.438, 23.756], [10.033, 5.684, 21.734], [3.527, 5.68, 23.339], [4.78, 9.186, 21.758], [8.663, 7.456, 19.849], [9.692, 2.033, 19.604], [2.38, 7.43, 23.757], [3.312, 0.45, 19.952], [2.38, 3.93, 23.757], [4.823, 7.432, 23.714], [0.948, 0.43, 22.222], [3.34, 7.399, 19.383], [7.266, 7.244, 18.41], [0.948, 3.93, 22.219], [9.373, 0.246, 16.154], [2.38, 0.43, 23.762], [5.001, 2.292, 16.398], [8.785, 5.684, 23.321], [9.852, 5.607, 19.623], [6.633, 1.349, 15.721], [10.078, 3.932, 23.69], [2.043, 10.36, 15.847], [10.076, 0.435, 23.689], [4.823, 3.934, 23.715], [5.92, 7.57, 20.048], [4.781, 2.187, 21.758], [0.691, 2.042, 18.219], [3.627, 9.794, 17.842], [9.832, 9.162, 19.617], [0.703, 7.375, 20.088], [2.063, 2.179, 21.943], [4.841, 5.355, 16.267], [0.947, 7.431, 22.219], [8.784, 9.185, 23.321], [1.957, 0.472, 18.481], [7.307, 5.686, 21.942], [3.295, 3.851, 19.839], [9.07, 2.817, 15.335], [7.638, 7.435, 23.756], [6.192, 3.936, 22.24], [10.033, 9.185, 21.734], [0.653, 3.965, 19.937], [0.682, 0.387, 20.121], [3.372, 0.781, 13.763], [9.694, 8.322, 14.514], [8.835, 8.364, 17.445], [5.266, 9.72, 12.602], [1.0, 9.085, 18.292], [6.393, 6.907, 16.136], [1.964, 5.449, 13.877], [5.854, 5.682, 18.289], [5.814, 4.793, 13.086], [8.74, 0.266, 19.515], [8.264, 1.6, 16.292], [0.906, 5.843, 18.184], [1.77, 7.404, 18.492], [3.68, 6.328, 12.134], [4.587, 2.494, 12.195], [8.858, 9.105, 15.856], [8.631, 3.829, 19.911], [7.939, 4.899, 14.35], [4.05, 3.664, 15.439], [6.002, 8.818, 17.726], [3.13, 9.058, 16.328]]}, "structure_after_r2SCAN": {"cell_angstrom": [10.5, 10.5, 29.0], "elements": "O Si Si Si O O O Si O O O O O O O Si O O Si Si O O Si O O Si O O Si O Si O Si O Si O O O Si O O O O O Si Si O O O Si O O O O Si O O Si O O O O O Si O Si O Si Si Si O O O O Hf O O O Hf Hf O Hf O Hf Hf O O Hf O O O O Hf O O O O Hf Hf O O O Hf O O Hf O O O O Hf O Hf Hf O O Hf Hf Hf O O O O O O O O O Hf O O Hf Hf Hf Hf O O O O Hf O O O O O O Sr O O Sr O O O Ge O Ge O Sr Ge O Sr O O Ge", "tags": "00010101100101010011101101110001011110000001000010010101011110101100010112121211111222221212111212222222112122211212121121221211112122121122211111111111111111111111", "positions_angstrom": [[7.743, 0.365, 5.572], [9.655, 6.299, 8.191], [7.18, 1.645, 6.447], [0.34, 6.453, 10.741], [1.966, 5.513, 5.774], [2.665, 3.883, 9.717], [10.245, 7.582, 7.406], [2.732, 9.906, 10.284], [3.801, 0.495, 10.756], [6.762, 8.245, 5.378], [7.498, 1.3, 8.025], [1.239, 10.373, 10.816], [8.402, 5.485, 7.54], [7.128, 0.799, 12.176], [0.429, 5.288, 8.113], [10.038, 8.549, 12.938], [3.124, 0.401, 6.799], [3.268, 7.054, 7.536], [4.646, 5.923, 12.97], [1.612, 3.672, 10.97], [9.325, 0.736, 10.303], [9.973, 4.476, 5.821], [3.226, 7.002, 10.633], [6.638, 8.706, 14.903], [5.882, 6.712, 7.365], [-0.392, 2.668, 14.532], [3.365, 8.569, 11.031], [7.208, 9.871, 10.085], [1.796, 0.036, 7.668], [5.55, 1.588, 6.248], [4.544, 6.226, 8.123], [3.742, 5.813, 14.361], [3.195, 3.532, 8.215], [9.543, 6.646, 9.77], [1.407, 0.081, 14.237], [0.91, 9.349, 13.284], [9.891, 3.917, 13.56], [1.057, 1.199, 8.563], [6.973, 10.341, 8.574], [4.412, 6.795, 5.238], [4.245, 4.676, 7.741], [9.366, 8.758, 5.386], [4.045, 2.17, 8.324], [0.612, 4.947, 11.194], [7.913, 9.271, 5.967], [8.308, 4.665, 6.143], [7.144, 5.593, 5.339], [2.264, 9.379, 8.714], [2.408, 3.429, 12.309], [2.872, 6.86, 5.959], [5.365, 10.351, 8.216], [4.481, 6.558, 9.691], [7.734, 9.245, 7.616], [1.717, 6.934, 10.05], [6.051, 6.814, 5.753], [0.569, 2.501, 10.676], [7.751, 3.126, 6.117], [8.177, 0.064, 11.252], [0.038, 7.216, 12.148], [5.544, 7.22, 12.872], [0.545, 3.209, 15.742], [1.903, 3.441, 7.203], [6.052, 3.476, 15.867], [0.908, 4.65, 6.68], [0.341, 1.274, 14.033], [5.443, 7.885, 15.635], [0.64, 10.018, 6.697], [0.274, 8.526, 6.206], [4.538, 0.976, 7.366], [0.395, 1.047, 10.071], [1.712, 7.989, 5.568], [8.942, 9.368, 12.108], [5.034, 1.719, 17.547], [1.348, 4.964, 21.405], [3.847, 1.447, 19.144], [9.321, 1.468, 21.198], [4.016, 8.417, 15.005], [1.349, 8.464, 21.408], [1.206, 3.161, 17.661], [3.706, 4.843, 19.121], [2.555, 1.385, 17.244], [6.492, 3.228, 17.917], [2.892, 4.39, 17.166], [2.814, 8.463, 22.805], [5.479, -0.28, 21.704], [6.594, 1.471, 21.406], [4.066, 4.969, 21.221], [5.479, 6.718, 21.704], [7.792, 4.911, 17.551], [4.109, -0.283, 23.178], [1.706, 6.847, 16.155], [6.925, 3.22, 23.222], [4.125, 8.612, 19.087], [5.184, 3.218, 19.588], [7.716, 1.682, 17.318], [6.591, 8.469, 21.409], [5.165, -0.285, 19.554], [2.814, 1.462, 22.806], [8.071, 1.468, 22.786], [9.363, 6.718, 23.153], [6.923, -0.279, 23.221], [9.32, 4.967, 21.198], [2.813, 4.963, 22.803], [4.066, 8.468, 21.222], [7.992, 6.747, 19.381], [8.999, 1.334, 19.055], [1.666, 6.712, 23.222], [2.632, -0.203, 19.434], [1.666, 3.213, 23.221], [4.11, 6.714, 23.179], [0.234, -0.287, 21.686], [2.659, 6.656, 18.834], [6.626, 6.577, 17.946], [0.234, 3.213, 21.684], [8.712, -0.192, 15.596], [1.666, -0.288, 23.226], [4.12, 1.467, 15.722], [8.071, 4.967, 22.786], [9.178, 4.895, 19.098], [5.945, 0.826, 15.013], [9.365, 3.215, 23.154], [1.32, 9.745, 15.693], [9.362, -0.282, 23.154], [4.11, 3.216, 23.18], [5.231, 6.86, 19.543], [4.067, 1.47, 21.223], [0.024, 1.381, 17.694], [2.97, 9.035, 17.429], [9.136, 8.474, 19.094], [0.018, 6.66, 19.568], [1.349, 1.462, 21.408], [4.429, 4.666, 15.83], [0.234, 6.714, 21.684], [8.07, 8.467, 22.786], [1.276, -0.217, 17.969], [6.593, 4.968, 21.407], [2.617, 3.131, 19.308], [8.503, 2.363, 14.84], [6.924, 6.718, 23.22], [5.479, 3.219, 21.704], [9.319, 8.468, 21.198], [-0.016, 3.27, 19.434], [-0.029, -0.307, 19.583], [2.986, 0.478, 14.243], [9.347, 7.912, 14.309], [8.227, 7.814, 17.057], [5.354, 9.504, 12.536], [0.337, 8.376, 17.815], [5.949, 6.327, 15.711], [1.448, 5.093, 13.858], [5.23, 5.022, 17.809], [5.503, 4.55, 12.888], [8.042, -0.422, 18.989], [7.552, 1.136, 15.648], [0.255, 5.135, 17.664], [1.075, 6.703, 17.993], [3.338, 6.063, 11.929], [4.514, 2.443, 12.151], [8.292, 8.635, 15.518], [7.965, 3.136, 19.358], [7.562, 4.683, 14.263], [3.638, 3.085, 14.857], [5.387, 8.174, 17.273], [2.49, 8.367, 15.901]]}, "run_times": ["melt and quench of 2 cells with the learned potential PET-MAD, 64 runs (164 atoms): 3,518 to 6,139 s each on 4 vCPUs (AMD EPYC).", "r²SCAN relaxation, 128 runs (164 atoms): 112 to 991 s each on 16 vCPUs (AMD EPYC, Intel Xeon).", "HSE06 single point, 4 runs (164 atoms): 433 to 729 s each on 16 vCPUs (AMD EPYC, Intel Xeon)."]}